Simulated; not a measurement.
{"formula": "Cu2PtGa", "space_group": "F-43m", "property": "Bader charges", "method": {"name": "r²SCAN, with Bader's analysis of the density", "program": "our DFT code", "known_error": "In our tests on over 100 crystals, our DFT code's and VASP's mean charges of an element differed by 0.01 e in the median, and by about 0.3 e at most, in perchlorates, where our DFT code's match a calculation with all the electrons."}, "notes": ["Sites are numbered by element in the order of the structure's list, and are given only where an element's atoms differ by 0.05 e or more.", "A Bader charge is not an oxidation state: in a salt it's usually smaller, and in an alloy it also counts how the atoms share the space.", "Our own script averages the atoms' charges, and gives any maximum of the density on a bond between two like atoms of a non-metal or metalloid to those atoms.", "Electrons between the atoms, as in an electride, count as an atom's unless the density has a maximum there.", "The values leave out spin–orbit coupling."], "caution": "The crystal's structure or ground state is in some doubt; see the notes after the results.", "structure": {"cell": {"a": 5.956}, "sites": [["Cu", "4a", 0, 0, 0], ["Cu", "4c", 0.25, 0.25, 0.25], ["Pt", "4b", 0.5, 0.5, 0.5], ["Ga", "4d", 0.75, 0.75, 0.75]], "relaxed_in": "r²SCAN", "starting_structure": "a calculated one from the Open Quantum Materials Database"}, "values": {"mean_charges_e": {"Cu": 0.18, "Pt": -1.01, "Ga": 0.64}, "charges_of_unlike_sites_e": {"Cu1": 0.15, "Cu2": 0.22}, "mean_basin_volumes_Å3": {"Cu": 11.2, "Pt": 19.1, "Ga": 11.4}}, "ground_state": {"method": "r²SCAN", "program": "our DFT code", "energy_above_hull_meV_per_atom": 43, "magnetic_order": "none"}, "notes_on_the_results": {"notes": ["The remaining notes are on the crystal's structure and ground state.", "Another structure of this formula, one from Alexandria in space group I-4m2, lies 29 meV per atom below the crystal."]}, "run_times": {"this_property": ["Our DFT code, r²SCAN single point with Bader charges (4 atoms, 16×16×16 k-mesh): 25 s on 4 vCPUs (Intel Xeon)."]}}